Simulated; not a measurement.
{"formula": "RuP4", "space_group": "P-1", "property": "point defect", "of": {"defect": "P vacancy", "site": ["P", "2i", 0.273, 0.4272, 0.4508]}, "method": {"name": "HSE06 supercell at one k-point, with the atoms held where r²SCAN left them after a search in PBEsol, and corrected for its size", "program": "VASP 6.6.1, with our DFT code for the band gap and the permittivities, and pydefect 0.10.1 for the correction"}, "notes": ["The remaining notes are on the crystal's structure and ground state.", "The gap in r²SCAN is typically 20 to 30% too narrow, by our tests."], "caution": "Some of these results are doubtful; see the notes after them.", "structure": {"cell": {"a": 4.732, "b": 7.17, "c": 7.548, "alpha": 111.1, "beta": 90.37, "gamma": 100.52}, "sites": [["Ru", "1a", 0, 0, 0], ["Ru", "2i", 0.0587, 0.6265, 0.3291], ["P", "2i", 0.1787, 0.1616, 0.7849], ["P", "2i", 0.2059, 0.7042, 0.8759], ["P", "2i", 0.273, 0.4272, 0.4508], ["P", "2i", 0.3409, 0.914, 0.5625], ["P", "2i", 0.3912, 0.1691, 0.2316], ["P", "2i", 0.4016, 0.6317, 0.0993]], "relaxed_in": "r²SCAN", "starting_structure": "a measured one from the Crystallography Open Database"}, "values": {"host_band_gap_eV": 1.93, "stable_charges": [1, 0, -1, -2, -3], "further_charges_may_be_stable": true, "transition_levels": [{"charges": "+1/0", "above_valence_band_eV": 0.68, "below_conduction_band_eV": 1.24}, {"charges": "0/-1", "above_valence_band_eV": 1.09, "below_conduction_band_eV": 0.84}, {"charges": "-1/-2", "above_valence_band_eV": 1.51, "below_conduction_band_eV": 0.42}, {"charges": "-2/-3", "above_valence_band_eV": 1.76, "below_conduction_band_eV": 0.16}]}, "ground_state": {"method": "r²SCAN", "program": "our DFT code", "energy_above_hull_meV_per_atom": 0, "magnetic_order": "none"}, "notes_on_the_results": {"notes": ["Charges from +3 to −3 were calculated, in a supercell of 75 atoms whose images lie 10.2 Å apart. There, at one mean-value k-point, away from Γ, VASP relaxed 24 defect structures with PBEsol, and then, with r²SCAN, the best at each charge that the defect held. A relaxation stops, often at its first step in the second functional, once it is predicted to gain under 4 meV more in the first or 8 meV in the second, and that gain is counted. One that runs out of steps may have up to 50 meV left. The size correction (after Kumagai and Oba) uses a static permittivity of 17.8 to 19.6 by axis. Of three sites it is on the one that is lowest at a charge of +1, by 0.08 and 0.27 eV in PBEsol. Its other charges were started only there, and on another site its levels may differ. Of the six sites that P has, only three were calculated.", "VASP then ran HSE06 on five of the defect's structures and on the perfect cell, with the atoms held. Those are the states that were stable in r²SCAN or might become so, and the hybrid hasn't tested any other charge. The valence-band top is the perfect cell's highest level, moved by r²SCAN's step from its k-point to the true top, and the gap of 1.9 eV is HSE06's by our DFT code.", "As the Fermi level rises through the gap, the defect's charge seems to go from +1 to 0, then −1, then −2, then −3. (+1/0) lies 0.68 eV above the valence-band top and 1.24 eV below the conduction-band bottom. (0/−1) lies 1.09 eV above the valence-band top and 0.84 eV below the conduction-band bottom. (−1/−2) lies 1.51 eV above the valence-band top and 0.42 eV below the conduction-band bottom. (−2/−3) lies 1.76 eV above the valence-band top and 0.16 eV below the conduction-band bottom.", "Counting from the valence-band top, the study from r²SCAN's energies, in the same gap, has (+1/0) at 0.76 eV; (0/−1) at 1.12 eV; (−1/−2) at 1.53 eV; (−2/−3) at 1.77 eV. Not all of that study's levels are settled.", "At a charge of +1, its 2 nearest P (at first 2.16 to 2.20 Å away) move by up to 0.2 Å inwards, and its 2 nearest Ru (at first 2.32 to 2.38 Å away) move about 0.05 Å outwards. At a charge of 0, with one unpaired electron and 52% of the atoms' spin on one P and one Ru, its 2 nearest P (at first 2.16 to 2.20 Å away) move by up to 0.3 Å inwards, and its 2 nearest Ru (at first 2.32 to 2.38 Å away) move about 0.05 Å outwards. At a charge of −1, its 2 nearest P (at first 2.16 to 2.20 Å away) move by up to 0.5 Å inwards, and its 2 nearest Ru (at first 2.32 to 2.38 Å away) move about 0.05 Å outwards. At a charge of −2, with one unpaired electron and 63% of the atoms' spin on two Ru and two P, its 2 nearest P (at first 2.16 to 2.20 Å away) move by 0.1 to 0.3 Å inwards, and its 2 nearest Ru (at first 2.32 to 2.38 Å away) move about 0.05 Å outwards. At a charge of −3, its 2 nearest P (at first 2.16 to 2.20 Å away) move about 0.2 Å inwards, and its 2 nearest Ru (at first 2.32 to 2.38 Å away) move about 0.1 Å outwards.", "This method has missed carriers that trap themselves on low-spin Co in its oxides, so it may miss one on Ru here, and a level near a band edge may in truth be deeper. That near the conduction-band bottom, and at so high a charge, (−2/−3) may not lie in the gap at all, given the error of the correction for the cell's size.", "The study in r²SCAN has these doubts, which the hybrid hasn't tested. A separate search, for the crystal's doping limits, found this defect lower, with a formation energy at the valence-band top of 3.81 eV at a charge of −1 and 5.50 eV at −2, though perhaps on another site. So a stable charge or a level may be missing or wrong here.", "In r²SCAN another spin lay about as low at a charge of −1. The hybrid wasn't run with that spin, so such a charge may be more stable than it seems here."], "on_the_method": {"known_error": "This sort of defect wasn't checked systematically, but donors' levels deeper than 0.1 eV were 0.3 eV from measured ones on average, and anion vacancies' 0.5 eV."}}, "run_times": {"this_property": ["Our DFT code, r²SCAN single point (15 atoms, 45 k-points): 9 s on 4 vCPUs (AMD EPYC).", "Our DFT code, HSE06 single point with band energies (15 atoms, 72 k-points, bands at 8 k-points): 4.9 min on 16 vCPUs (AMD EPYC).", "Our DFT code, r²SCAN single point with band energies (15 atoms, 96 k-points, bands at 4 k-points): 10 s on 16 vCPUs (Intel Xeon).", "Our DFT code, r²SCAN DFPT Γ-point phonons, permittivity and Born charges with their ground state (15 atoms, 72 k-points, 240-point k-mesh for the density and further k-points of its own for the field's response): 2.2 min on 16 vCPUs (AMD EPYC).", "pydefect, finite-size charge corrections, 31 runs: 2 to 4 s each on 4 vCPUs, summing to 88 s.", "Its runs, timed or not, include those on the perfect crystal, and the semilocal search for the defect's structures."]}}